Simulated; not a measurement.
{"formula": "Ba6PtRu2O12Cl2", "space_group": "P-3m1", "property": "lattice thermal conductivity", "of": {"temperature_K": 300}, "method": {"name": "the phonons' Boltzmann equation with three-phonon, four-phonon and isotope scattering but none by spins, and wave-like tunnelling between branches, on forces from r²SCAN", "program": "The DFT code, phono3py 4.13 and FourPhonon 1.3, with our own scripts for the force constants", "known_error": "In our test of r²SCAN near 300 K on 7 crystals with such strongly damped phonons, it was typically a factor of 1.4 from the measured value, and mostly too low. None of those was a metal or a magnet, or held hydrogen."}, "notes": ["The conductivity is a mean over directions, for the perfect lattice as it is at 0 K, whether or not that survives to this temperature.", "The force constants were fitted to the forces in 32 randomly displaced supercells, with Born charges found by perturbation theory with PBEsol+U, on the crystal as relaxed in that, with a U of 3.5 eV on Ru.", "The strongest bonds set the cubic forces' share, which says little of a loosely held atom.", "The carriers' medians are weighted by the heat that each mode carries, and that of the free path needn't be the product of the other two. These medians follow whichever modes still carry the heat, so more scattering can raise them.", "Branches are counted from the lowest at each wavevector.", "The phonons' mesh has 243 wavevectors, and a listed mode's share of the heat is that of all its equivalent wavevectors together. The modes nearest Γ also stand for the longer waves that the mesh misses, so their shares, and those of the lowest frequencies, depend on the mesh. The four-phonon rates are sampled at random, so the lifetime and share of a mode that is scattered mostly that way can be far off.", "Tunnelling between branches is in the conductivity, and is left out of the shares of the heat and of the medians.", "An element's sites are numbered in the order in which the structure lists them.", "The heat capacity and the diffusivity too are the vibrations' alone.", "Wavevectors q are in the reciprocal axes of the conventional cell.", "The values leave out spin–orbit coupling.", "The remaining notes are on the crystal's structure and ground state.", "The magnetic orders were compared without spin–orbit coupling, which is strong on Ru, and can change which is lowest.", "r²SCAN can choose the wrong magnetic order, or give one to a crystal that really has none."], "caution": "Some of these results are doubtful; see the notes after them.", "values": {"conductivity_W_per_m_K": 1.1, "conductivity_by_axis_W_per_m_K": {"a": 1.3, "b": 1.3, "c": 0.69}, "isotopically_pure_conductivity_W_per_m_K": 1.1, "conductivity_in_100_nm_grains_W_per_m_K": 0.99, "conductivity_by_axis_within_one_100_nm_grain_W_per_m_K": {"a": 1.2, "b": 1.2, "c": 0.6}, "frequency_below_which_heat_is_carried_in_100_nm_grains_cm-1": {"50%": 50, "90%": 377}, "percent_of_heat_by_the_lowest_three_branches_in_100_nm_grains": 39, "lattice_thermal_diffusivity_mm2_per_s": 0.62, "isochoric_heat_capacity_MJ_per_m3_K": 1.8, "heat_carriers": {"median_free_path_nm": 8.0, "median_speed_km_per_s": 2.0, "median_lifetime_ps": 4.0, "percent_of_heat_capacity_that_carries_half_the_heat": 0.98}, "frequency_below_which_heat_is_carried_cm-1": {"50%": 44, "90%": 348}, "percent_of_heat_by_frequency_cm-1": {"0 to 50": 57, "50 to 100": 12, "100 to 150": 12, "150 to 200": 4, "200 to 250": 2, "250 to 300": 1, "300 to 350": 2, "350 to 400": 2, "400 to 450": 1, "450 to 500": 2, "over 500": 5}, "percent_of_heat_by_branch": {"1": 12, "2": 22, "3": 9, "4": 13, "5": 7, "6": 0, "7 to 69": 37}, "modes_that_carry_the_most_heat": [{"branch": 3, "at": "q = (1/9, 0, 0)", "equivalent_wavevectors": 6, "frequency_cm-1": 32, "speed_km_per_s": 4.1, "lifetime_ps": 8.6, "percent_of_heat": 6.9}, {"branch": 2, "at": "q = (1/9, 0, 0)", "equivalent_wavevectors": 6, "frequency_cm-1": 18, "speed_km_per_s": 2.4, "lifetime_ps": 20, "percent_of_heat": 5.7}, {"branch": 4, "at": "q = (1/9, 0, 1/3)", "equivalent_wavevectors": 6, "frequency_cm-1": 34, "speed_km_per_s": 3.0, "lifetime_ps": 10, "percent_of_heat": 4.0}, {"branch": 4, "at": "q = (0, 1/9, 1/3)", "equivalent_wavevectors": 6, "frequency_cm-1": 34, "speed_km_per_s": 3.0, "lifetime_ps": 9.7, "percent_of_heat": 3.7}, {"branch": 5, "at": "q = (0, 0, 1/3)", "equivalent_wavevectors": 2, "frequency_cm-1": 30, "speed_km_per_s": 3.1, "lifetime_ps": 20, "percent_of_heat": 3.5}, {"branch": 1, "at": "q = (0, 1/9, 1/3)", "equivalent_wavevectors": 6, "frequency_cm-1": 21, "speed_km_per_s": 2.2, "lifetime_ps": 15, "percent_of_heat": 3.2}, {"branch": 2, "at": "q = (0, 1/9, 1/3)", "equivalent_wavevectors": 6, "frequency_cm-1": 25, "speed_km_per_s": 1.9, "lifetime_ps": 15, "percent_of_heat": 2.4}, {"branch": 1, "at": "q = (1/9, 0, 0)", "equivalent_wavevectors": 6, "frequency_cm-1": 12, "speed_km_per_s": 1.6, "lifetime_ps": 17, "percent_of_heat": 2.2}], "heat_capacity_weighted_anharmonic_linewidth_percent_of_frequency": 4.0, "that_linewidth_without_four_phonon_scattering_percent": 2.5, "cubic_forces_at_classical_thermal_displacements_percent_of_harmonic": 16, "four_phonon_percent_of_heat_carrying_phonons_scattering": 17, "tunnelling_percent_of_conductivity": 24}, "structure": {"cell": {"a": 5.825, "c": 15.143}, "sites": [["Ba", "2d", "1/3", "2/3", 0.081], ["Ba", "2d", "1/3", "2/3", 0.3644], ["Ba", "2d", "1/3", "2/3", 0.7863], ["Pt", "1a", 0, 0, 0], ["Ru", "2c", 0, 0, 0.1816], ["O", "6i", 0.1517, 0.8483, 0.9133], ["O", "6i", 0.1609, 0.8391, 0.2424], ["Cl", "2d", "1/3", "2/3", 0.5775]], "relaxed_in": "r²SCAN", "starting_structure": "a measured one from the Crystallography Open Database"}, "ground_state": {"method": "r²SCAN", "program": "dft", "energy_above_hull_meV_per_atom": 1, "magnetic_order": "antiferromagnetic"}, "notes_on_the_results": {"notes": ["The forces are those of the antiferromagnetic state that was calculated, at 0 K. Its spins then have less symmetry than the crystal, so the fit averages the force constants over their domains, and misses the harmonic forces by 0.1%. Heat that the spins carry is left out, and so is their scattering of phonons. That scattering would lower the lattice's part, above all where the spins are disordered. In our test at 300 K, MnF₂, MnO and MnTe, and NiO and Fe₂O₃ with a U, came out at 0.7 to 1.4 times their measured conductivities, but Cr₂O₃ at 3.4 times.", "The conductivity would be 21% higher without four-phonon scattering, and unchanged in the relaxation-time approximation.", "Our own correction for the longest sound waves, which phono3py's mesh samples poorly, gives 11% of the conductivity.", "The grains' walls are taken to scatter every phonon. The conductivity in grains includes 0.27 W/(m K) of tunnelling, which was calculated again with the walls' scattering added to the modes' widths. The values by axis within one grain include tunnelling.", "Tunnelling isn't calculated again for the mean values without four-phonon scattering and with one isotope of each element, but is held at 0.27 W/(m K).", "By the fitted force constants, the lowest optical mode at Γ is 30 cm⁻¹, moving the atoms mostly perpendicular to c, with 52% of its kinetic energy on Ba (27% on Ba2 and 17% on Ba3), 25% on O (20% on O2) and 21% on Ru; and the lowest mode of the waves that double the cell, at A, is 13 cm⁻¹, moving the atoms mostly perpendicular to c, with 56% of its kinetic energy on Ba (21% on Ba1 and 19% on Ba3), 15% on Pt, 14% on Ru and 14% on O. Under 40 cm⁻¹ the fit can be off by tens of cm⁻¹, and can hide a weak instability. A mode can be low because its atoms are heavy, so these shares needn't show which atom is held most loosely.", "At 300 K its phonons are strongly damped. Heat then also shifts their frequencies, which is left out, and can change the value by a third or more.", "A separate calculation of its harmonic spectrum, by frozen waves, found no imaginary mode at its own wavevectors.", "The remaining notes are on the crystal's structure and ground state.", "A non-collinear magnetic order, of which none was calculated, is likely to be lower.", "Without a U, the gap in r²SCAN of a compound with moments on an open d shell can be several times too narrow."]}, "run_times": {"this_property": ["Drawing of randomly displaced supercells: 3 s on 4 vCPUs (AMD EPYC).", "r²SCAN single point, 36 runs (spin-polarised): from 57 s (138 atoms, 3 k-points) to 6.8 min (230 atoms, 2×2×2 k-mesh) on 16 vCPUs (AMD EPYC), summing to 75 min.", "PBEsol+U single point, 2 runs (46 atoms, spin-polarised): 14 s (15 k-points) and 25 s (48 k-points) on 16 vCPUs (AMD EPYC).", "PBEsol+U relaxation (46 atoms, 15 k-points, spin-polarised, 7 steps): 29 s on 16 vCPUs (AMD EPYC).", "PBEsol+U single point with band energies, 2 runs (46 atoms, 48 k-points, spin-polarised): 50 s (bands at 30 k-points) and 65 s (bands at 41 k-points) on 16 vCPUs.", "PBEsol+U DFPT permittivity and Born charges with their ground state (46 atoms, 36 k-points, further k-points of its own for the field's response, spin-polarised): 3.8 min on 16 vCPUs (Intel Xeon).", "phono3py and FourPhonon, phonon Boltzmann transport with three-phonon scattering and randomly sampled four-phonon processes, after a fit of force constants to given forces (23 atoms, 243 three-phonon q-points): 3.7 min on 16 vCPUs (AMD EPYC).", "Together these used 23 vCPU-hours."]}}